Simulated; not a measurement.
{"step": "Al(CH3)2Cl* → Al(CH3)Cl* + CH3*", "covered_by": "Al*, 16 in the cell, or 15.8 a nm²", "face": "RhAl(110)", "about": "Part of a network of reactions for the thermal atomic layer deposition of RhAl on itself. The slab was cut from the crystal at rev-vdW-DF2's lattice (a = 2.990 Å), and is 6.4 Å thick, with its lowest 50% of atoms held and Al and Rh outermost. In rev-vdW-DF2 it had the lowest surface energy of 8 endings of 5 low-index faces that aren't polar, each in its smallest cell, at chemical potentials midway between those of the film's equilibria with its two neighbouring solids. In rev-vdW-DF2's tests of this slab with Cl, CO and an adatom, a finer k-mesh than the energies' moved an energy of adsorption by up to 0.04 eV (2.3%), a wider cell (where the site was the same) by 0.009 eV (0.5%), and more held layers by 0.06 eV (3.7%), where the percentages are of those energies' mean size.", "method": "Plane-wave PAW DFT in our DFT code. rev-vdW-DF2 made the structures and vibrations, from starts that learned potentials proposed, and r²SCAN+rVV10, optB88-vdW and RPBE are single points on those structures. optB88-vdW is close kin to rev-vdW-DF2, so their agreement shows little. RPBE has no dispersion, so it binds large fragments too weakly, to the slab and to each other. A star marks what is adsorbed. Energies are electronic, with no zero-point energy unless they say so. PET-MAD ran with D3 dispersion. The slab is Al32Rh32, with its lowest 32 atoms held, in a cell of 1.01 nm² by 27.5 Å, with a dipole correction. Its k-mesh is 2×2 shifted for structures and 3×3 for energies, which are extrapolated from a Gaussian smearing of 0.2 eV. Each energy had a search for lower electronic states. rev-vdW-DF2's also tested for a magnet, and the other methods have spin only where it found one. In a bond or a structure the slab's atoms are marked (s) and the layer's (l), and z is from the slab's highest atom under the layer alone. Atoms count as bonded within 1.22 times the sum of their covalent radii plus 0.1 Å, and hollows of different stacking aren't told apart. Wavenumbers are with the slab held still, so by the reduced mass the stretch of a bond to one of its atoms is too low, by up to about half where that atom is much the lighter. The layer is held still too, so the stretch of a heavy atom's bond to one of its light atoms can be several times too low. The layer serves as the surface. Its atoms stay near their places in the lowest arrangement found in which all touch the slab, and none of the slab's moves by over about 1.8 Å. Each energy is taken against that layer alone. Whatever the equation names is added to the whole layer. Whether such a layer would form, or last at a process's temperature, isn't tested here. Each reactant and product is at its lowest found, in a cell of its own with the whole layer.", "the_layer_alone_in_rev-vdW-DF2": {"copies_by_their_bonds": {"Al to 1 Al and 1 Rh": 4, "Al to 1 Al and 2 Rh": 4, "Al to 2 Al and 1 Rh": 4, "Al to 2 Al": 2, "Al to 2 Al and 2 Rh": 2}, "contacts_of_bonding_length_between_copies": {"Al–Al": 48}}, "search": "The learned potential PET-MAD began 18 scans and 40 guesses with the bonds half made, and refined the lowest. DFT tried 2 of its lowest paths, and a lower one may exist. Moves between sites are taken to be faster than the step.", "known_errors": ["Against 15 barriers of small molecules on Ru, Rh, Ir and NiAl, derived from measurements (three are those of functionals that match molecular beams, one of them RPBE), the mean absolute error was 0.41 eV (46% of the mean size) in rev-vdW-DF2, 0.50 (55%) in r²SCAN+rVV10, 0.35 (39%) in optB88-vdW and 0.16 (18%) in RPBE. On average rev-vdW-DF2 put the 7 from the gas 0.56 eV (77%) too low, the 5 splittings on the surface 0.29 eV (31%) too low and the 3 recombinations 0.28 eV (22%) too high. In rev-vdW-DF2, 29 differences between them of over 0.2 eV (0.87 on average) were 58% off, and 86% had the right sign. So rev-vdW-DF2 missed our pass mark (0.2 eV and 25%, with differences under 50% off and 85% right in sign). RPBE met it. Trends between faces are barely tested. No measured case had a halogen, a precursor or a large ligand, or was on Mo or a silicide.", "In all 26 whole reactions that were checked against tabulated enthalpies (of metal halides, carbonyls and RuO₄), all four methods put the way from the gaseous precursor to the film too far uphill, by a mean 1.6 to 1.9 eV a molecule (47% to 57% of the mean size). Their spread doesn't show this error, and how it's shared among the steps is unknown.", "That check is of clean faces. Among spectators only two values were checked, water's binding among O on Ru and CO's barrier to burning among O on Rh (with 0.44 of a layer, against the measured 0.5), and the mean absolute error was 0.18 eV (20% of the mean size) in rev-vdW-DF2, 0.33 (37%) in r²SCAN+rVV10, 0.18 (21%) in optB88-vdW and 0.27 (30%) in RPBE. These are too few for a pass.", "A lower arrangement may exist. A fragment that is no step's reactant has seldom had such a start.", "Of 161 random states and tops on covered faces, a search twice as long from another seed found one lower by over 0.1 eV for 29 (18%), by 1.12 eV at most, and only a higher one for 25. It found one for 1 of the 2 that had none.", "In 14 random cases with no spin in the narrower cells, VASP's r²SCAN+rVV10 gave the saddles' heights over their two ends within 0.008 eV of this program's on average (1.0% of their mean size), and 0.04 eV at worst."], "outcome": "The top is a saddle that was converged on DFT's forces, with a negative curvature along its mode. DFT relaxations from its two sides gave the structures before and after it. Those could stop at 0.05 eV/Å, so either may be a shelf and no true minimum.", "top_above_the_reactants_eV": {"covered": {"rev-vdW-DF2": 0.02, "r²SCAN+rVV10": 0.08, "optB88-vdW": 0.02, "RPBE": 0.0, "range": "0.08 eV, of values near zero (0.06 eV without RPBE)"}, "clean": {"rev-vdW-DF2": 0.0, "r²SCAN+rVV10": 0.02, "optB88-vdW": 0.01, "RPBE": 0.02}}, "top_above_the_free_molecule_eV": {"covered": {"rev-vdW-DF2": -1.29, "r²SCAN+rVV10": -1.23, "optB88-vdW": -1.39, "RPBE": -0.48, "range": "0.91 eV, 83% of their mean size (0.16 eV without RPBE)", "signs": "agree"}, "clean": {"rev-vdW-DF2": -1.62, "r²SCAN+rVV10": -1.84, "optB88-vdW": -1.56, "RPBE": -0.54}}, "rise_of_the_top_from_the_clean_face_eV": {"rev-vdW-DF2": 0.32, "r²SCAN+rVV10": 0.61, "optB88-vdW": 0.17, "RPBE": 0.06, "range": "0.55 eV, 190% of their mean size (0.44 eV without RPBE)", "signs": "agree"}, "rates": {"about": "By transition-state theory, at kT/h over the highest in free energy of the top and the two sides, with no tunnelling, diffusion or count of equivalent paths. Where two fragments meet, a constant is per site, and is to be multiplied by both coverages. The adsorbate's atoms vibrate harmonically on a rigid slab, with imaginary modes and those under 50 cm⁻¹ raised to that, which understates the entropy of what is loosely bound. They leave out the layer's own vibrations and the entropy of its arrangements. The products apart have no energy here, so no rise to them is counted.", "°C": [200, 300, 400], "forward": {"rev-vdW-DF2_zero_point_change_to_the_top_eV": -0.01, "rev-vdW-DF2_prefactor_over_the_top_at_300_°C_per_s": "2.9e+12", "log10_rate_constant_per_s": {"rev-vdW-DF2": [12.3, 12.4, 12.4], "r²SCAN+rVV10": [11.7, 11.9, 12.0], "optB88-vdW": [12.4, 12.4, 12.4], "RPBE": [12.5, 12.5, 12.6], "range": [0.8, 0.6, 0.6], "range_without_RPBE": [0.7, 0.5, 0.4]}}, "from_the_gas": {"about": "Of an ideal gas that is trapped at every collision, and then either leaves or takes this step, on 15 sites a nm².", "collisions_per_site_and_s_at_10_Pa": [8400.0, 7600.0, 7000.0], "log10_chance_per_collision": {"rev-vdW-DF2": [0.0, 0.0, 0.0], "r²SCAN+rVV10": [0.0, 0.0, 0.0], "optB88-vdW": [0.0, 0.0, 0.0], "RPBE": [-0.7, -1.3, -1.8], "range": [0.7, 1.3, 1.8], "range_without_RPBE": [0.0, 0.0, 0.0]}}}, "in_rev-vdW-DF2": {"apart": {"Al(CH3)2Cl*": "Al to 1 Al; Cl to 1 Al", "CH3*": "C to 1 Al"}, "along_the_path": {"before": {"eV_against_the_top_on_the_structures_mesh": -0.02, "parting_Al1–C6_Å": 2.3, "bonded": "Al to 3 Al; C to 1 Al; Cl to 1 Al"}, "top": {"eV_against_the_top_on_the_structures_mesh": 0.0, "parting_Al1–C6_Å": 2.61, "bonded": "Al to 3 Al; C to 1 Al; Cl to 1 Al"}, "after": {"eV_against_the_top_on_the_structures_mesh": -0.29, "parting_Al1–C6_Å": 3.9, "bonded": "Al to 4 Al; C to 1 Al; Cl to 1 Al"}}, "at_the_top": {"bonds_to_the_slab_Å": {"Al1–Al(l)": [2.59, 2.8, 3.15], "C6–Al(l)": [2.04], "Cl10–Al(l)": [2.34]}, "own_bonds_Å": {"Al1–C2": 1.96, "Al1–Cl10": 2.42}, "bader_charge_e": "not given, as its basins were doubtful", "work_function_eV": {"the_layer_alone": 4.21, "with_it": 4.06}, "wavenumbers_cm-1": "67i 55 74 75 103 115 121 153 173 186 217 271 427 579 615 627 656 668 1173 1196 1378 1389 1394 1403 2918 2927 2975 3006 3009 3013", "structure_Å": "Al1 0.00 0.00 4.45; C2 -0.71 -1.25 5.80; H3 -0.26 -2.25 5.64; H4 -0.48 -0.93 6.82; H5 -1.80 -1.35 5.69; C6 -1.03 2.21 5.40; H7 -0.29 2.96 5.73; H8 -2.04 2.58 5.63; H9 -0.91 1.35 6.09; Cl10 2.03 0.79 5.49; Al(l) 2.58 1.40 3.30; Al(l) 0.37 0.39 1.93; Al(l) -1.09 2.34 3.37"}}, "notes_on_the_results": {"doubts": ["CH3* moves an atom of the slab or the layer by 0.95 Å, so it doesn't simply lie on the face as that was cut.", "The top moves an atom of the slab or the layer by 1.31 Å, so it doesn't simply lie on the face as that was cut."]}, "run_times": ["a search for a fragment's layers with the learned potential PET-MAD (84 atoms): 952 s on 16 vCPUs (AMD EPYC).", "anneals by molecular dynamics, and relaxations with a learned potential, and not DFT (80 atoms): 127 s on one shared H100.", "relaxations with a learned potential, and not DFT (80 atoms): 1 s on one shared H100.", "rev-vdW-DF2 relaxation of a slab in our DFT code, 3 runs (80 atoms): 39 to 86 s each on 16 vCPUs (AMD EPYC).", "rev-vdW-DF2 single point on a slab in our DFT code, with a search for lower electronic states, 4 runs (80 to 90 atoms): 32 to 377 s each on 16 vCPUs (AMD EPYC, Intel Xeon).", "a search for a fragment's poses with the learned potential PET-MAD (90 atoms): 643 s on 16 vCPUs (AMD EPYC).", "a search for a step's saddles with the learned potential PET-MAD (90 atoms): 895 s on 16 vCPUs (AMD EPYC).", "rev-vdW-DF2 search for a saddle and its ends in our DFT code, with the learned potential PET-MAD choosing the steps (90 atoms): 863 s on 16 vCPUs (Intel Xeon).", "r²SCAN+rVV10 single point on a slab in our DFT code, with a search for lower electronic states, 2 runs (80 to 90 atoms): 276 to 458 s each on 16 vCPUs (Intel Xeon).", "optB88-vdW single point on a slab in our DFT code, with a search for lower electronic states, 2 runs (80 to 90 atoms): 44 to 61 s each on 16 vCPUs (AMD EPYC, Intel Xeon).", "RPBE single point on a slab in our DFT code, with a search for lower electronic states, 2 runs (80 to 90 atoms): 36 to 55 s each on 16 vCPUs (AMD EPYC, Intel Xeon).", "rev-vdW-DF2 force constants of an adsorbate by finite differences in our DFT code, 2 runs (90 atoms): 487 to 925 s each on 16 vCPUs (AMD EPYC, Intel Xeon)."]}